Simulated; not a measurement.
{"formula": "Ce2BeSiC", "space_group": "P2_1/m", "property": "plasma frequency and Fermi velocity", "method": {"name": "r²SCAN", "program": "The DFT code and BoltzTraP2 26.3.1", "known_error": "In our tests on 28 metals, its plasma frequencies missed the measured ones by 13% in the median and were mostly too high, most of all in the magnets Fe and FeSn, at 1.7 and 2.6 times the measured."}, "notes": ["BoltzTraP2 interpolated the bands from 757 irreducible k-points. The sums over the Fermi surface are at 300 K, without spin–orbit coupling. The plasma frequency is Drude's, unscreened. All electrons are taken to have one mean free path λ, which isn't calculated. Correlations that make electrons heavier are left out.", "These are the figures of the magnetic order that is given, and can change much with that order.", "Where Ce's 4f states lie at the Fermi level, their correlation can make the real velocity and plasma frequency far lower.", "The remaining notes are on the crystal's structure and ground state.", "r²SCAN leaves the 4f electron of trivalent Ce at the Fermi level, which can make an insulator a metal. A partly filled 4f shell has several states in r²SCAN, and a calculation can end in one that is up to 0.1 eV per atom above the lowest.", "r²SCAN can give a metal moments that are too large, or that the real one lacks, and can choose the wrong order."], "values": {"plasma_frequency_eV": 1.53, "rms_fermi_velocity_1e5_m_per_s": 1.3, "resistivity_times_mean_free_path_1e-16_ohm_m2": 36.5, "lowest_plasma_frequency_eV": 1.27, "highest_plasma_frequency_eV": 1.79, "resistivity_times_mean_free_path_along_best_axis_1e-16_ohm_m2": 27.9, "resistivity_times_mean_free_path_along_worst_axis_1e-16_ohm_m2": 45.9, "spin_polarisation_of_current_percent": -36}, "structure": {"cell": {"a": 6.46, "b": 3.865, "c": 8.179, "beta": 107.89}, "sites": [["Ce", "2e", 0.2013, 0.25, 0.3908], ["Ce", "2e", 0.2199, 0.25, 0.9643], ["Be", "2e", 0.5491, 0.25, 0.7546], ["Si", "2e", 0.6524, 0.25, 0.2953], ["C", "2e", 0.8288, 0.25, 0.8321]], "relaxed_in": "r²SCAN", "starting_structure": "a calculated one from the Alexandria database"}, "ground_state": {"method": "r²SCAN", "program": "dft", "energy_above_hull_meV_per_atom": 0, "magnetic_order": "ferromagnetic"}, "notes_on_the_results": {"notes": ["The plasma frequency is 1.79 eV along b, 1.50 along [101] and 1.27 at 13° from [10−1], with a root mean square of 1.53.", "The resistivity times λ is 27.9 × 10⁻¹⁶ Ω m² along b, 40.5 at 4° from the normal to the bc plane and 45.9 at 4° from c, with a harmonic mean of 36.5.", "The mean plasma frequency is 0.87 eV for the majority spin and 1.26 eV for the minority spin, which add in squares. In these sums the two spins have 0.88 and 0.15 states per eV and atom, with root-mean-square velocities of 0.80 and 2.83 × 10⁵ m/s. With one relaxation time, the current's spin polarisation is 36%, in favour of the minority spin."]}, "run_times": {"this_property": ["r²SCAN single point with band energies, 5 runs (10 atoms, 576 k-points, spin-polarised): from 34 s (bands at 109 k-points) to 60 s (bands at 320 k-points) on 16 vCPUs (Intel Xeon), summing to 3.9 min.", "BoltzTraP2, band interpolation and Boltzmann transport, 3 runs (10 atoms, 12 bands): from 6 s (109 irreducible k-points) to 7 s (757 irreducible k-points) on 4 vCPUs (AMD EPYC), summing to 19 s.", "Together these used 64 vCPU-minutes."]}}